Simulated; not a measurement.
{"formula": "Ce2WN4", "space_group": "I4/mmm", "property": "electric field gradients and quadrupole couplings", "method": {"name": "r²SCAN", "program": "dft", "known_error": "In our tests on 74 crystals, none a known magnet or with a U, 83 quadrupole couplings lay typically 10% from the measured ones, but small ones can be far off, and in four salts with nearly degenerate d orbitals Fe's Mössbauer splittings were mostly 1.6 to 3 times too large."}, "notes": ["The gradients are for atoms at rest. Vzz is the tensor's principal value of largest size. A coupling is the size of eQVzz/h, for the isotope's tabulated quadrupole moment Q (Stone, IAEA, INDC(NDS)-0833, 2021). A site's number counts its element's sites in the structure's order.", "Spin–orbit coupling is left out, which can move the gradients at and beside Ce and W. In our tests it moved some heavy elements' by next to nothing, and Bi's in Bi₂Se₃ by over half.", "We haven't compared a gradient at W with measurement, so the known error doesn't cover it.", "The gradients are those of the magnetic state, whose order, uneven filling of the orbitals or slight distortion can give a site a gradient or an asymmetry that the structure's symmetry forbids. Where it makes a site's atoms differ, the largest is given. An NQR line leaves out the hyperfine field of that order, which would split it.", "The remaining notes are on the crystal's structure and ground state.", "r²SCAN leaves the 4f electron of trivalent Ce at the Fermi level, which can make an insulator a metal. A partly filled 4f shell has several states in r²SCAN, and a calculation can end in one that is up to 0.1 eV per atom above the lowest.", "r²SCAN can give a metal moments that are too large, or that the real one lacks, and can choose the wrong order."], "caution": "Some of these results are doubtful; see the notes after them.", "structure": {"cell": {"a": 3.942, "c": 12.341}, "sites": [["Ce", "4e", 0, 0, 0.3544], ["W", "2a", 0, 0, 0], ["N", "4c", 0, 0.5, 0], ["N", "4e", 0, 0, 0.1707]], "relaxed_in": "r²SCAN", "starting_structure": "a calculated one from the Alexandria database"}, "values": {"sites": {"Ce": {"Vzz_1e21_V_per_m2": null}, "W": {"Vzz_1e21_V_per_m2": 28.7, "asymmetry": 0.0}, "N1": {"Vzz_1e21_V_per_m2": -3.08, "asymmetry": 0.38, "Vzz_axis": "at right angles to c (towards a neighbouring W)", "isotope": "14N", "quadrupole_coupling_size_MHz": 1.52, "highest_NQR_line_MHz": 1.29}, "N2": {"Vzz_1e21_V_per_m2": -2.4, "asymmetry": 0.01, "Vzz_axis": "along c (along its bonds to Ce and W)", "isotope": "14N", "quadrupole_coupling_size_MHz": 1.19, "highest_NQR_line_MHz": 0.892}}}, "ground_state": {"method": "r²SCAN", "program": "dft", "energy_above_hull_meV_per_atom": 2, "magnetic_order": "antiferromagnetic"}, "notes_on_the_results": {"notes": ["In 10²¹ V/m², Vzz comes out as −16.8 (asymmetry 0.05) at Ce. That isn't given as a value, since the f shell may be partly filled, and this calculation can't be relied on for which of its orbitals are filled.", "By Löwdin's projections, N1's p orbital along the axis of Vzz holds 1.46 electrons, and the two across it 1.36 each on average; N2's p orbital along the axis of Vzz holds 1.40 electrons, and the two across it 1.36 each on average. These counts move charge from anions to cations, so they compare only between sites with like neighbours, and to about 0.03 electron. In our tests an imbalance of under 0.2 electron followed the gradient poorly.", "At W, a coarser mesh of k-points may change the gradient by up to a quarter, or by 0.04 × 10²¹ V/m² where it is small."]}, "run_times": {"this_property": ["r²SCAN single point with electric field gradients, 2 runs (14 atoms, spin-polarised): 99 s (480 k-points) and 3.2 min (972 k-points) on 16 vCPUs (Intel Xeon).", "r²SCAN single point (14 atoms, 512 k-points, spin-polarised): 3.0 min on 16 vCPUs (AMD EPYC).", "Together these used 2.1 vCPU-hours."]}}